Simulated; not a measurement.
{"formula": "Fe5Co4Ge", "space_group": "C2/m", "property": "magnetic ground state among collinear orders", "method": {"name": "r²SCAN", "program": "dft", "known_error": "On metals of V to Ni other than oxides and halides in our tests, it told rightly whether a magnet has a net moment or is an antiferromagnet in 82 of 96, made strong magnets' net moments 14% too large on average, and gave moments to 13 of 22 that have no magnetic order. Its competing phases and elements may have used one too. Put on one zero, their energies agreed within 0.13 meV per atom in nine of ten, but about one magnetic run in fifty ended in another state."}, "notes": ["The moments are spins alone, and a site's is that within a sphere whose radius is about 0.4 of its atom's shortest bond.", "A label such as Fe1 counts that element's sites, in the structure's order.", "The polarisation is averaged over about 0.1 eV.", "Moments that are too large can reverse the polarisation's sign, as they do in iron.", "r²SCAN puts the magnetic metals Cr, Fe and Co too low in energy beside many of their compounds, so one that has been made can seem unstable, most of all where that element is among its competing phases.", "In our tests r²SCAN made most magnetic metals' net moments too large, a few by over half. A weak moment can be several times too large, and even a large one may not be real."], "caution": "Some of these results are doubtful; see the notes after them.", "values": {"magnetic_order": "ferromagnetic", "kind_of_order_is_decided_in_this_method": true, "net_moment_μB_per_formula_unit": 20.6, "magnetisation_T": 2.08, "site_moments_μB": {"Fe1": 2.49, "Fe2": 3.04, "Fe3": 3.0, "Co1": 1.82, "Co2": 1.72, "Ge": -0.04}, "spin_polarisation_at_fermi_level_percent": 4, "list_of_orders": [{"order": "parallel spins", "energy_meV_per_magnetic_atom": 0}, {"order": "spins opposed in none of the Co1–Fe3 pairs at 2.43 Å, none of the Co2–Fe2 pairs at 2.43 Å, all of the Fe1–Fe2 pairs at 2.46 Å, none of the Co2–Fe2 pairs at 2.45 Å and none of the Co1–Fe3 pairs at 2.47 Å", "energy_meV_per_magnetic_atom": 148}, {"order": "spins opposed in none of the Co1–Fe3 pairs at 2.43 Å, none of the Co2–Fe2 pairs at 2.43 Å, none of the Fe1–Fe2 pairs at 2.46 Å, all of the Co2–Fe2 pairs at 2.45 Å and none of the Co1–Fe3 pairs at 2.47 Å", "energy_meV_per_magnetic_atom": 162}, {"order": "spins opposed in all of the Co1–Fe3 pairs at 2.43 Å, none of the Co2–Fe2 pairs at 2.43 Å, none of the Fe1–Fe2 pairs at 2.46 Å, all of the Co2–Fe2 pairs at 2.45 Å and none of the Co1–Fe3 pairs at 2.47 Å", "energy_meV_per_magnetic_atom": 210}]}, "structure": {"cell": {"a": 12.084, "b": 4.011, "c": 4.954, "beta": 105.95}, "sites": [["Fe", "2a", 0, 0, 0], ["Fe", "4i", 0.1989, 0, 0.301], ["Fe", "4i", 0.3996, 0, 0.1043], ["Co", "4i", 0.2033, 0, 0.8045], ["Co", "4i", 0.3976, 0, 0.6031], ["Ge", "2c", 0, 0, 0.5]], "relaxed_in": "r²SCAN", "starting_structure": "a calculated one from the Alexandria database"}, "ground_state": {"method": "r²SCAN", "program": "dft", "energy_above_hull_meV_per_atom": 13}, "notes_on_the_results": {"notes": ["By their coarse meshes of k-points, the list's energies can be several meV off.", "This is the lowest state found from 43 collinear starts. The list's distances and energies, per Fe or Co atom, are from rougher runs with fewer k-points, on the structure relaxed from parallel spins. With the two compared states relaxed and with the full k-points, the best other state lies 142 meV per Fe or Co atom higher. The list leaves out further states, from +189 up."]}}